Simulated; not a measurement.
{"formula": "Rb3Tl2I5", "space_group": "C2/m", "property": "point defect", "of": {"defect": "Sr on Rb's site", "site": ["Rb", "4i", 0.2038, 0, 0.7958]}, "method": {"name": "HSE06 supercell at one k-point, with the atoms held where r²SCAN+rVV10 left them after a search in PBEsol, and corrected for its size", "program": "VASP 6.6.1, with our DFT code for the band gap and the permittivities, and pydefect 0.10.1 for the correction"}, "notes": ["Charges from +1 to −1 were calculated, in a supercell of 50 atoms whose images lie 12.4 Å apart. There, at one mean-value k-point, away from Γ, VASP relaxed eleven defect structures with PBEsol, and then, with r²SCAN+rVV10, the best at each charge that the defect held. A relaxation stops, often at its first step in the second functional, once it is predicted to gain under 4 meV more in the first or 8 meV in the second, and that gain is counted. One that runs out of steps may have up to 50 meV left. The size correction (after Kumagai and Oba) uses a static permittivity of 6.9 to 8.9 by axis. Of two sites it is on the one that is lowest at a charge of +1, by 0.02 eV in PBEsol. Its other charges were started only there, and on another site its levels may differ.", "Only the nearest neighbours are listed, so longer bonds may be left out.", "In such a compound of Tl, HSE06's gap may be too wide as well as too narrow, and the levels' depths err with it.", "The remaining notes are on the crystal's structure and ground state.", "Without spin–orbit coupling, the gap in r²SCAN+rVV10 of a halide of Tl or Pb is typically about 10% too narrow.", "With spin–orbit coupling a gap in r²SCAN+rVV10 is usually too narrow, so it needn't be nearer the real one than the gap without."], "caution": "Some of these results are doubtful; see the notes after them.", "values": {"host_band_gap_eV": 3.81, "stable_charges": [1, 0], "further_charges_may_be_stable": true, "transition_levels": [{"charges": "+1/0", "above_valence_band_eV": null, "below_conduction_band_eV": null}]}, "structure": {"cell": {"a": 16.777, "b": 5.072, "c": 12.377, "beta": 119.38}, "sites": [["Rb", "2a", 0, 0, 0], ["Rb", "4i", 0.2038, 0, 0.7958], ["Tl", "4i", 0.4021, 0, 0.5961], ["I", "2c", 0, 0, 0.5], ["I", "4i", 0.1962, 0, 0.3111], ["I", "4i", 0.402, 0, 0.1075]], "relaxed_in": "r²SCAN+rVV10", "starting_structure": "a calculated one from the Alexandria database"}, "ground_state": {"method": "r²SCAN+rVV10", "program": "our DFT code", "energy_above_hull_meV_per_atom": 13, "magnetic_order": "none"}, "notes_on_the_results": {"notes": ["VASP then ran HSE06 on two of the defect's structures and on the perfect cell, with the atoms held. Those are the states that were stable in r²SCAN or might become so, and the hybrid hasn't tested any other charge. The valence-band top is the perfect cell's highest level, moved by r²SCAN's step from its k-point to the true top, and the gap of 3.8 eV is HSE06's by our DFT code. These values leave out spin–orbit coupling, which narrows the ground state's gap by 0.44 eV.", "As the Fermi level rises through the gap, the defect's charge goes from +1 to 0. (+1/0) isn't settled: at a charge of 0, the study in r²SCAN, with self-interaction taken out, traps its electron, and the hybrid binds it less than that study does, and by under 0.6 eV if at all, on a structure from that study. It isn't known whether the defect can turn negative.", "Counting from the valence-band top, the study from r²SCAN+rVV10's energies, in the same gap, has (+1/0) at 3.10 eV. That study's energy at a charge of 0 isn't plain r²SCAN's, whose self-interaction tends to spread a carrier. The trapped electron's energy is taken from its orbital, as calculated in the same structure without that carrier.", "At a charge of +1, it has 6 I at 3.32 to 3.36 Å, where Rb had 6 I at 3.58 to 3.65 Å.", "With self-interaction taken out, the study in r²SCAN traps an electron 0.70 eV from the conduction-band bottom, at a charge of 0. Methods can differ by half an eV or more on such a carrier, even on one structure.", "At a charge of −1 the extra electrons spread widely from each of the search's usual starting structures that settled in PBEsol, whose conduction band lies too low. So four distorted starting structures were relaxed again at a k-point where that band lies 0.14 eV higher. None gave a settled structure with those electrons localised in the gap. A DX centre isn't ruled out.", "These further numbers aren't settled. A state at a charge of 0 isn't counted, since a carrier is bound less than in r²SCAN with its self-interaction taken out. If it is counted, then by HSE06's own states, at +1 and 0, (+1/0) lies 0.27 eV below the conduction-band bottom.", "No starting structure put a second electron into the first one's distortion, so a state with two may lie lower than any here, which would deepen its level or add one."], "on_the_method": {"known_error": "Twenty donors' levels were 0.13 eV from measured ones on average, but the eight deeper than 0.1 eV were 0.3 off and the worst 1.2."}}, "run_times": {"this_property": ["Our DFT code, r²SCAN single point, 2 runs (10 atoms): 10 s (20 k-points) and 22 s (108 k-points) on 4 vCPUs (Intel Xeon).", "Our DFT code, r²SCAN single point with band energies (10 atoms, 20 k-points, bands at 62 k-points): 12 s on 16 vCPUs (Intel Xeon).", "Our DFT code, r²SCAN single point with band energies, 2 runs (10 atoms): 16 s (54 k-points, bands at 4 k-points) and 44 s (20 k-points, bands at 44 k-points) on 4 vCPUs (Intel Xeon).", "Our DFT code, HSE06 single point with band energies (10 atoms, 16 k-points, bands at 4 k-points): 77 s on 16 vCPUs (AMD EPYC).", "Our DFT code, r²SCAN DFPT Γ-point phonons, permittivity and Born charges with their ground state (10 atoms, 20 k-points, further k-points of its own for the field's response): 71 s on 16 vCPUs (Intel Xeon).", "pydefect, finite-size charge corrections, 14 runs: 2 to 5 s each on 4 vCPUs, summing to 37 s.", "Its runs, timed or not, include those on the perfect crystal, and the semilocal search for the defect's structures."]}}